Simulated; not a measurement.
{"formula": "CrPtGa", "space_group": "Cm", "property": "magnetic moments under pressure", "method": {"name": "r²SCAN, from cells of slightly less and more volume with the shape and atoms relaxed, at 0 K", "program": "dft", "known_error": "In our tests of r²SCAN on three strongly magnetic metals, the net moment's fall with pressure was within 12% of the measured one in two of them, but three times too small in YFe₂, and in 29 crystals whose d ln m/d ln V was 1 or more, another meta-GGA found no magnetic order in half, and typically differed by a factor of two in the rest."}, "notes": ["r²SCAN can give V, Cr or Mn moments that are too large, or that the real metal lacks, and may then make it far too soft. In one test, on ten metals in which a third or more of the atoms were of those elements and had at least 1 μB, three bulk moduli were 24 to 43% below the measured ones, and the rest within 18%.", "The values leave out spin–orbit coupling.", "The remaining notes are on the crystal's structure and ground state.", "r²SCAN puts the magnetic metals Cr, Fe and Co too low in energy beside many of their compounds, so one that has been made can seem unstable, most of all where that element is among its competing phases.", "r²SCAN can give a metal moments that are too large, or that the real one lacks, and can choose the wrong order.", "r²SCAN's large moments on Cr made several metals' volumes over 5% too large in our tests."], "caution": "The crystal's structure or ground state is in some doubt; see the notes after the results.", "values": {"log_moment_slope_with_log_volume": 0.74, "hydrostatic_bulk_modulus_GPa": 146}, "structure": {"cell": {"a": 8.408, "b": 3.877, "c": 5.515, "beta": 103.09}, "sites": [["Cr", "2a", 0, 0, 0], ["Cr", "2a", 0.323, 0, 0.1548], ["Pt", "2a", 0.3501, 0, 0.672], ["Pt", "2a", 0.655, 0, 0.3348], ["Ga", "2a", 0.674, 0, 0.8311], ["Ga", "2a", 0.9855, 0, 0.474]], "relaxed_in": "r²SCAN", "starting_structure": "a calculated one from the Alexandria database"}, "ground_state": {"method": "r²SCAN", "program": "dft", "energy_above_hull_meV_per_atom": 112, "magnetic_order": "ferrimagnetic"}, "notes_on_the_results": {"notes": ["With 2% less and more volume (steps of 0.02 in ln V), and the shape and atoms relaxed, in the same magnetic order, the pressure changes by +3.12 and −2.72 GPa, which is a bulk modulus of 146 GPa. Each 1% of volume changes a by 0.50%, b by 0.15% and c by 0.34%, and the angles too.", "The integral of the spin density's size, which is 1.24 μB per atom, changes by −1.51% when squeezed and by +1.45% when stretched, so d ln m/d ln V is 0.74. The net moment changes by +0.003 and −0.002 μB per formula unit.", "The remaining notes are on the crystal's structure and ground state.", "The crystal lies 112 meV per atom above another structure of this formula, one built by analogy with a form of MnPtGa, in space group P6_3/mmc."]}, "run_times": {"this_property": ["r²SCAN relaxation in a fixed cell, 9 runs (6 atoms, 972 k-points, spin-polarised): from 44 s (5 steps) to 80 s (3 steps) on 16 vCPUs, summing to 9.4 min."]}}